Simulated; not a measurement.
{"fragment": "Al(N(CH3)2)2", "formula": "AlC4H12N2", "face": "γ-TiAl(110)", "about": "Part of a network of reactions for the thermal atomic layer deposition of TiAl on itself. The slab was cut from the crystal at rev-vdW-DF2's lattice (a = 2.808, c = 4.064 Å), and is 8.4 Å thick, with its lowest 57% of atoms held and Al outermost. Its indices are those of the usual four-atom cell, whose a is √2 times that one. In rev-vdW-DF2 it had the lowest surface energy, by only 1 to 3%, of 8 endings of 5 low-index faces that aren't polar, each in its smallest cell, at chemical potentials midway between those of the film's equilibria with its two neighbouring solids. In rev-vdW-DF2's tests of this slab with Cl, CO and an adatom, a finer k-mesh than the energies' moved an energy of adsorption by up to 0.02 eV (1.3%), a wider cell (where the site was the same) by 0.02 eV (1.4%), and more held layers by 0.09 eV (6.0%), where the percentages are of those energies' mean size. The film is taken to be this form of the crystal, though it may grow in another, or be amorphous. The clean slab has no moment in rev-vdW-DF2, but r²SCAN+rVV10 has a magnetic state that is 5 meV an atom lower, which isn't used.", "method": "Plane-wave PAW DFT. rev-vdW-DF2 made the structures and vibrations, from starts that learned potentials proposed, and r²SCAN+rVV10, optB88-vdW and RPBE are single points on those structures. optB88-vdW is close kin to rev-vdW-DF2, so their agreement shows little, and RPBE has no dispersion, so it binds large fragments too weakly. A star marks what is adsorbed. Each fragment is alone in its cell on a clean face, where a film that grows is crowded and rough. Energies are electronic, with no zero-point energy unless they say so. The slab is Al48Ti36, with its lowest 48 atoms held, in a cell of 1.37 nm² by 25 Å, with a dipole correction. Its k-mesh is 2×2 shifted for structures and 3×3 for energies, which are extrapolated from a Gaussian smearing of 0.2 eV. Each energy had a search for lower electronic states. rev-vdW-DF2's also tested for a magnet, and the other methods have spin only where it found one. Free molecules and solids were relaxed in rev-vdW-DF2 too, in cells and meshes of their own, and each method has one cutoff for them and the slab. Atoms count as bonded within 1.22 times the sum of their covalent radii plus 0.1 Å, and hollows of different stacking aren't told apart. Wavenumbers are with the slab held still, so by the reduced mass the stretch of a bond to one of its atoms is too low, by up to about half where that atom is much the lighter.", "search": "The learned potential PET-MAD relaxed 112 starts, which were made by docking it at random sites. It then tried 96 changes to the lowest. Another learned potential relaxed 144 more starts. DFT relaxed 2 of the proposed structures.", "known_errors": ["Against 9 binding energies of H, O and small molecules on Ru, Rh and Ir, derived from measurements, the mean absolute error was 0.33 eV (29% of the mean size) in rev-vdW-DF2, 0.49 (43%) in r²SCAN+rVV10, 0.33 (29%) in optB88-vdW and 0.29 (25%) in RPBE. In rev-vdW-DF2, all of them were too strong. RPBE's error is mostly that of NH₃ and two alkanes, which it binds too weakly or not at all. In rev-vdW-DF2, 7 differences between them of over 0.2 eV (0.61 on average) were 25% off, and 100% had the right sign. So rev-vdW-DF2 missed our pass mark (0.2 eV and 25%, with differences under 50% off and 85% right in sign). Trends between faces are barely tested. No measured case had a halogen, a precursor or a large ligand, or was on Mo or a compound.", "In all 26 whole reactions that were checked against tabulated enthalpies (of metal halides, carbonyls and RuO₄), all four methods put the way from the gaseous precursor to the film too far uphill, by a mean 1.6 to 1.9 eV a molecule (47% to 57% of the mean size). Their spread doesn't show this error, and how it's shared among the steps is unknown.", "A random 75 early fragments were searched again, about three times as hard and from another seed. In rev-vdW-DF2 that found a state over 0.1 eV lower (3% of a mean formation energy) in 6 of them, by at most 0.8 eV. The larger ones among them had had about 50 to 65 starts on PET-MAD, where later ones have 112."], "formation_energy_eV": {"reaction": "Al(solid) + 4 CH4(g) + 2 NH3(g) → Al(N(CH3)2)2* + 5 H2(g)", "rev-vdW-DF2": 1.0, "r²SCAN+rVV10": 1.35, "optB88-vdW": 0.76, "RPBE": 3.02, "range": "2.26 eV, 147% of their mean size (0.59 eV without RPBE)", "signs": "agree"}, "in_rev-vdW-DF2": {"bonded": "Al to 4 Al and 1 Ti; N to 1 Al (×2)", "bonds_to_the_slab_Å": {"Al1–Ti(s)": [2.57], "Al1–Al(s)": [2.73, 2.73, 2.82, 2.82], "N6–Al(s)": [2.12], "N15–Al(s)": [2.12]}, "own_bonds_Å": {"Al1–N6": 1.95, "C2–N6": 1.48, "N6–C7": 1.48, "Al1–N15": 1.95, "C11–N15": 1.48, "N15–C16": 1.48}, "bader_charge_e": -0.8, "bader_charges_e": {"Al1": 1.02, "C2": 0.29, "N6": -1.49, "C7": 0.3, "C11": 0.29, "N15": -1.49, "C16": 0.3}, "work_function_eV": {"clean": 4.29, "with_it": 3.45}, "d_band_centre_of_the_bonded_atoms_when_clean_eV": 1.13, "largest_move_of_a_slab_atom_Å": 0.21, "wavenumbers_cm-1": "89 89 99 101 121 142 180 191 193 230 242 247 256 267 289 327 364 398 419 500 539 886 888 1021 1022 1076 1076 1096 1097 1135 1135 1205 1206 1383 1384 1408 1412 1415 1418 1432 1435 1436 1440 1451 1456 2882 2883 2885 2888 2931 2933 2943 2943 2967 2967 2986 2986", "poses_and_their_eV_above_it_on_the_structures_mesh": [["Al to 4 Al and 1 Ti; N to 1 Al (×2)", 0.0], ["Al to 2 Al and 2 Ti; N to 1 Al (×2)", 0.17]], "structure_Å": "Al1 0.00 0.00 1.21; C2 0.83 -2.28 2.83; H3 0.11 -2.81 2.19; H4 1.67 -2.98 3.05; H5 0.34 -2.02 3.79; N6 1.33 -1.07 2.14; C7 2.29 -0.38 3.03; H8 1.81 -0.08 3.98; H9 2.68 0.52 2.53; H10 3.15 -1.03 3.26; C11 -0.82 2.29 2.83; H12 -0.33 2.03 3.78; H13 -0.10 2.82 2.18; H14 -1.66 2.98 3.05; N15 -1.33 1.08 2.14; C16 -2.28 0.38 3.03; H17 -2.68 -0.52 2.54; H18 -1.80 0.09 3.98; H19 -3.14 1.04 3.26; Ti(s) 0.00 0.00 -1.37; Al(s) 2.10 -1.42 0.20; Al(s) -2.07 -1.42 -0.06; Al(s) 2.07 1.43 -0.06; Al(s) -2.10 1.42 0.20"}, "run_times": ["a search for a fragment's poses with the learned potential PET-MAD (103 atoms): 878 s on 16 vCPUs (AMD EPYC).", "relaxations with a learned potential, and not DFT (103 atoms): 31 s on one shared H100.", "rev-vdW-DF2 relaxation of a slab, 3 runs (84 to 103 atoms): 24 to 154 s each on 16 vCPUs (AMD EPYC, Intel Xeon).", "rev-vdW-DF2 single point on a slab, with a search for lower electronic states, 3 runs (84 to 103 atoms): 22 to 260 s each on 16 vCPUs (AMD EPYC).", "r²SCAN+rVV10 single point on a slab, with a search for lower electronic states, 2 runs (84 to 103 atoms): 85 to 232 s each on 16 vCPUs (AMD EPYC, Intel Xeon).", "optB88-vdW single point on a slab, with a search for lower electronic states, 2 runs (84 to 103 atoms): 35 to 47 s each on 16 vCPUs (AMD EPYC).", "RPBE single point on a slab, with a search for lower electronic states, 2 runs (84 to 103 atoms): 26 to 39 s each on 16 vCPUs (AMD EPYC, Intel Xeon).", "rev-vdW-DF2 force constants of an adsorbate by finite differences in the DFT code, 4 runs (103 atoms): 383 to 461 s each on 16 vCPUs (AMD EPYC)."]}